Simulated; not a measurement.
{"formula": "BaSrCoO4", "space_group": "P2_1/m", "property": "orbital make-up of the electronic states", "method": {"name": "r²SCAN+U (U = 2.3 eV on Co), with Löwdin's projections of the states", "program": "our DFT code", "known_error": "In our tests on eleven compounds of Cr to Ni, VASP's U, which acts on other orbitals than our DFT code's, gave the d states 1 to 9 points more of the valence edge, in one made the lowest empty state another band's, and moved the d states' centre up by up to 0.4 eV and the anion's p down by up to 0.6 in the five where those were compared, while another choice of orbitals often changes a share by 10 to 60% of itself."}, "notes": ["Our DFT code projects the states on free atoms' orbitals, made orthogonal by Löwdin's method, and our own script averages over energy, so counts and shares are approximate.", "A shell's centre is the mean energy of the middle 80% of its filled states, over all its element's atoms, and its marks are the means around their 10% and 90% points. Its count includes its share of the bonds, so a formally empty shell has one too.", "What a shell has below the lowest energy that is counted, as in the 2s bands of N, O and F, is left out, so its count can be short.", "Energies are from the valence-band top, and states are counted down to −12 eV, or −17 for Ba 5p. A shell may have gaps between its marks, so its centre is a mean and needn't be a level. Weight in a distant band can pull a mark far out, and the centre too.", "The U lowers the filled states of the shell that it acts on and raises the empty ones, so these figures depend on its size.", "The shares of the highest filled and the lowest empty state are means over any states that are degenerate with them. Those within 0.3 eV can differ, since a flatter band nearby can outweigh that state.", "The rest of the states lies in shells that aren't named, such as most elements' outer s, or in no orbital, as between the atoms. Most metals' empty p shells aren't projected on, so their neighbours' counts and shares take in part of that weight.", "The empty d shells of Ba and Sr are projected on for the shares, and not for the counts.", "The d shells of Ba and Sr are wide enough to take in part of the neighbours' states, so their weight in the filled states can be too high.", "These states are calculated without spin–orbit coupling, which would split Ba 5p.", "The remaining notes are on the crystal's structure and ground state.", "In our tests on oxides, the gap in r²SCAN with a U missed measured ones by 0.5 eV on average, and was about as often too wide as too narrow.", "r²SCAN+U can choose the wrong magnetic order, or give one to a crystal that really has none."], "values": {"filled_shells": {"Ba 5p": {"electrons_per_atom": 5.9, "centre_eV": -10.83, "lower_mark_eV": -11.0, "upper_mark_eV": -10.3}, "Co 3d": {"electrons_per_atom": 6.7, "centre_eV": -4.9, "lower_mark_eV": -6.3, "upper_mark_eV": -1.2}, "O 2p": {"electrons_per_atom": 5.2, "centre_eV": -1.85, "lower_mark_eV": -3.8, "upper_mark_eV": -0.4}}, "shares_within_0.3_eV_of_the_valence_band_top_percent": {"O 2p": 78, "Co 3d": 17, "Ba 5d": 1, "Sr 4d": 1, "the rest": 3}, "shares_within_0.3_eV_of_the_conduction_band_bottom_percent": {"Co 3d": 68, "O 2p": 27, "Ba 5d": 2, "Sr 4d": 2, "the rest": 2}, "shares_of_the_highest_filled_state_percent": {"O 2p": 80, "Co 3d": 17, "Sr 4d": 1, "Ba 5d": 1, "the rest": 2}, "shares_of_the_lowest_empty_state_percent": {"Co 3d": 69, "O 2p": 25, "Ba 5d": 3, "Sr 4d": 2, "the rest": 2}}, "structure": {"cell": {"a": 5.803, "b": 5.835, "c": 7.318, "beta": 108.9}, "sites": [["Ba", "2e", 0.2086, 0.25, 0.428], ["Sr", "2e", 0.2988, 0.25, 0.961], ["Co", "2e", 0.7378, 0.25, 0.8078], ["O", "2e", 0.9116, 0.25, 0.0573], ["O", "2e", 0.9333, 0.25, 0.6614], ["O", "4f", 0.4695, 0.5119, 0.2428]], "relaxed_in": "r²SCAN+U (U = 2.3 eV on Co)", "starting_structure": "a calculated one from the Alexandria database"}, "ground_state": {"method": "r²SCAN+U", "program": "our DFT code", "energy_above_hull_meV_per_atom": 50, "magnetic_order": "antiferromagnetic"}, "notes_on_the_results": {"notes": ["The highest energy at which Ba 5p holds most of the states is −10.65 eV, and the next band begins 4.25 eV above that."]}, "run_times": {"this_property": ["Our DFT code, r²SCAN+U single point with density of states, 2 runs (28 atoms, 4×4×4 k-mesh, 392-point k-mesh for the density of states, spin-polarised): 2.4 to 2.9 min each on 16 vCPUs (AMD EPYC).", "Of these, the runs added for the analysis of the shells (methods run: r²SCAN+U) used 38 vCPU-minutes.", "Of these, the runs added for the analysis of the band edges (methods run: r²SCAN+U) used 46 vCPU-minutes.", "A calculation may also rest on runs that weren't added for it."]}}